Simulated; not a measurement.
{"series": "A metal's adatom takes a ligand from the terrace and desorbs (the metal and its face: Ta on Ta(110); the atoms of that element that it already has: 4; its other ligands, which are O atoms: 0; the atoms of that element on the cell's terrace: 1)", "what_changes": "the element that it takes", "about": "These values are gathered from the members' own records, and the series may have further members that aren't given here. A pair of members is compared in the methods that have both. The methods disagree on it if two put it in opposite orders, each by more than any stated margin, and it's otherwise too close to tell if one is within that margin. Signs are counted likewise. A percentage is null where the mean size is within the margin. Agreement between methods doesn't show that they're right.", "quantities": [{"quantity": "the reaction energy of the ligand's uptake, to the lowest adsorbed product found, in eV", "methods_and_checks": ["Plane-wave PAW DFT on slabs in the DFT code, with no zero-point terms. A learned potential proposed the structures, r²SCAN+rVV10 converged them, and any other method is a single point on those. This sort of step hasn't been checked against measurements. In a related check of 14 measured bonds of H, O, Cl and I atoms to metals, r²SCAN+rVV10 overbound by a mean 12% (28% in the four with a halogen), where RPBE erred by 5%. RPBE has no dispersion term, so can put a state that dispersion binds, as it does a large adsorbed molecule, far too high. The methods' agreement is therefore also counted without it."], "members": [{"member": "F", "note": "Its own record lists a doubt.", "r²SCAN+rVV10": 1.15, "rev-vdW-DF2": 1.17, "RPBE": 1.49}, {"member": "Cl", "note": "Its own record lists a doubt.", "r²SCAN+rVV10": 0.65, "rev-vdW-DF2": 0.59, "RPBE": 0.4}, {"member": "Br", "note": "Its own record lists a doubt. One of its adsorbed product's ligands still sits in a hollow of the terrace.", "r²SCAN+rVV10": 0.74, "rev-vdW-DF2": 0.73, "RPBE": 0.5}], "agreement": {"margin": 0.03, "all methods but RPBE": {"on_each_member's_sign": {"agree": 3, "disagree": 0}, "on_each_pair's_order": {"agree": 3, "disagree": 0}}, "all methods": {"on_each_member's_sign": {"agree": 3, "disagree": 0}, "on_each_pair's_order": {"agree": 3, "disagree": 0}}, "rev-vdW-DF2 against r²SCAN+rVV10": {"on_each_member's_sign": {"agree": 3, "disagree": 0}, "on_each_pair's_order": {"agree": 3, "disagree": 0}, "mean_difference": -0.0167, "mean_absolute_difference_as_percent_of_the_mean_size": 3.5, "mean_absolute_difference_in_changes_between_members_as_percent_of_their_mean_size": 16.0}, "RPBE against r²SCAN+rVV10": {"on_each_member's_sign": {"agree": 3, "disagree": 0}, "on_each_pair's_order": {"agree": 3, "disagree": 0}, "mean_difference": -0.05, "mean_absolute_difference_as_percent_of_the_mean_size": 32.7, "mean_absolute_difference_in_changes_between_members_as_percent_of_their_mean_size": 118.0}}}, {"quantity": "the desorption energy of the lowest adsorbed product found, in eV", "methods_and_checks": ["Plane-wave PAW DFT on slabs in the DFT code, with no zero-point terms. A learned potential proposed the structures, r²SCAN+rVV10 converged them, and any other method is a single point on those. This sort of step hasn't been checked against measurements. In a related check of 14 measured bonds of H, O, Cl and I atoms to metals, r²SCAN+rVV10 overbound by a mean 12% (28% in the four with a halogen), where RPBE erred by 5%. RPBE has no dispersion term, so can put a state that dispersion binds, as it does a large adsorbed molecule, far too high. The methods' agreement is therefore also counted without it."], "members": [{"member": "F", "note": "Its own record lists a doubt.", "r²SCAN+rVV10": 2.49, "rev-vdW-DF2": 1.68, "RPBE": 0.06}, {"member": "Cl", "note": "Its own record lists a doubt.", "r²SCAN+rVV10": 5.72, "rev-vdW-DF2": 4.74, "RPBE": 2.51}, {"member": "Br", "note": "Its own record lists a doubt. One of its adsorbed product's ligands still sits in a hollow of the terrace.", "r²SCAN+rVV10": 6.75, "rev-vdW-DF2": 5.68, "RPBE": 3.46}], "agreement": {"margin": 0.03, "all methods but RPBE": {"on_each_member's_sign": {"agree": 3, "disagree": 0}, "on_each_pair's_order": {"agree": 3, "disagree": 0}}, "all methods": {"on_each_member's_sign": {"agree": 3, "disagree": 0}, "on_each_pair's_order": {"agree": 3, "disagree": 0}}, "rev-vdW-DF2 against r²SCAN+rVV10": {"on_each_member's_sign": {"agree": 3, "disagree": 0}, "on_each_pair's_order": {"agree": 3, "disagree": 0}, "mean_difference": -0.953, "mean_absolute_difference_as_percent_of_the_mean_size": 19.1, "mean_absolute_difference_in_changes_between_members_as_percent_of_their_mean_size": 6.1}, "RPBE against r²SCAN+rVV10": {"on_each_member's_sign": {"agree": 3, "disagree": 0}, "on_each_pair's_order": {"agree": 3, "disagree": 0}, "mean_difference": -2.98, "mean_absolute_difference_as_percent_of_the_mean_size": 59.7, "mean_absolute_difference_in_changes_between_members_as_percent_of_their_mean_size": 20.2}}}, {"quantity": "the reaction energy, to the product in the gas, in eV", "methods_and_checks": ["Plane-wave PAW DFT on slabs in the DFT code, with no zero-point terms. A learned potential proposed the structures, r²SCAN+rVV10 converged them, and any other method is a single point on those. This sort of step hasn't been checked against measurements. In a related check of 14 measured bonds of H, O, Cl and I atoms to metals, r²SCAN+rVV10 overbound by a mean 12% (28% in the four with a halogen), where RPBE erred by 5%. RPBE has no dispersion term, so can put a state that dispersion binds, as it does a large adsorbed molecule, far too high. The methods' agreement is therefore also counted without it."], "members": [{"member": "F", "note": "Its own record lists a doubt.", "r²SCAN+rVV10": 3.65, "rev-vdW-DF2": 2.85, "RPBE": 1.55}, {"member": "Cl", "note": "Its own record lists a doubt.", "r²SCAN+rVV10": 6.36, "rev-vdW-DF2": 5.32, "RPBE": 2.91}, {"member": "Br", "note": "Its own record lists a doubt. One of its adsorbed product's ligands still sits in a hollow of the terrace.", "r²SCAN+rVV10": 7.48, "rev-vdW-DF2": 6.4, "RPBE": 3.96}], "agreement": {"margin": 0.03, "all methods but RPBE": {"on_each_member's_sign": {"agree": 3, "disagree": 0}, "on_each_pair's_order": {"agree": 3, "disagree": 0}}, "all methods": {"on_each_member's_sign": {"agree": 3, "disagree": 0}, "on_each_pair's_order": {"agree": 3, "disagree": 0}}, "rev-vdW-DF2 against r²SCAN+rVV10": {"on_each_member's_sign": {"agree": 3, "disagree": 0}, "on_each_pair's_order": {"agree": 3, "disagree": 0}, "mean_difference": -0.973, "mean_absolute_difference_as_percent_of_the_mean_size": 16.7, "mean_absolute_difference_in_changes_between_members_as_percent_of_their_mean_size": 7.3}, "RPBE against r²SCAN+rVV10": {"on_each_member's_sign": {"agree": 3, "disagree": 0}, "on_each_pair's_order": {"agree": 3, "disagree": 0}, "mean_difference": -3.02, "mean_absolute_difference_as_percent_of_the_mean_size": 51.9, "mean_absolute_difference_in_changes_between_members_as_percent_of_their_mean_size": 37.1}}}]}